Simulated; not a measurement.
{"formula": "MnPt", "space_group": "P4/mmm", "property": "a structure, formation energy and energy above competing phases from up to four learned potentials", "method": {"name": "a look by learned potentials, starting from the crystal as relaxed in r²SCAN", "program": "UPET 0.3.1; MACE 0.3.16; ASE 3.30", "run_in": "the learned potential PET-OMATPES", "as_run": ["Learned potentials relaxed the crystal again, with its symmetry kept, so the structure and all values here come from their relaxations and not from DFT's. They give no moments and no gap. This is PET-OMATPES's structure."], "in_general": "Up to four learned potentials, and not DFT, relax the crystal, its elements and its likeliest competing phases: PET-MAD 1.6 and PET-OMATPES, which learned r²SCAN, and PET-OMat and MACE-MPA-0, which learned PBE. The first that suits it gives the values. None has dispersion or tells magnetic orders apart. For nine in ten dense, nonmagnetic crystals, volume was within 1% of r²SCAN's, and energy above competing phases within 25 meV per atom. ASE relaxes each structure, and our own scripts compare their energies. A gas is taken as a solid, with a fixed correction to r²SCAN's gas in the potentials that learned that functional.", "caveats": ["In our tests against r²SCAN, PET-OMATPES's formation energies were typically 0.05 eV too low for each Mn (with a scatter of 0.07)."]}, "notes": ["potential | learned from | space group | volume (Å³ per atom) | formation energy (eV per atom) | height above the lowest mixture (meV per atom) | height above the formula's lowest other listed structure (meV per atom)", "In our tests against r²SCAN, PET-OMATPES's formation energies were typically 0.05 eV too low for each Mn (with a scatter of 0.07).", "Fixed settings of the potentials' relaxations of a crystal and its competing phases, unless a run says otherwise: BFGS moves the atoms and the cell together, in steps of up to 0.15 Å, until the forces are under 0.003 eV/Å or ten energies in a row lie within 0.04 meV per atom. It stops after 300 steps, or fewer in a cell of over 20 atoms, and has then settled only if its energy moved by under 2 meV per atom in the last fifth of those steps."], "structure": {"cell": {"a": 2.834, "c": 3.659}, "sites": [["Mn", "1a", 0, 0, 0], ["Pt", "1d", 0.5, 0.5, 0.5]], "relaxed_in": "r²SCAN", "starting_structure": "a measured one from the Crystallography Open Database"}, "values": {"volume_in_a_learned_potential_at_its_own_relaxed_structure_in_Å³_per_atom": 15.03, "formation_energy_in_a_learned_potential_at_its_own_relaxed_structures_in_eV_per_atom": -0.74, "energy_above_competing_phases_in_a_learned_potential_at_its_own_relaxed_structures_in_meV_per_atom": -149}, "notes_on_the_results": {"notes": ["Learned potentials relaxed the crystal again, with its symmetry kept, so the structure and all values here come from their relaxations and not from DFT's. They give no moments and no gap. This is PET-OMATPES's structure.", "Relaxed MnPt: space group P4/mmm, 2 atoms in the primitive cell, 15.03 Å³ per atom, 13.81 g/cm³", "{\"group\": \"P4/mmm\", \"cell\": {\"a\": 2.948, \"c\": 3.457}, \"sites\": [[\"Mn\", \"1a\", 0, 0, 0], [\"Pt\", \"1d\", 0.5, 0.5, 0.5]]}", "Neighbours: Mn has 8 Pt at 2.71 Å and 4 Mn at 2.95 Å [cuboctahedron]. Pt has 8 Mn at 2.71 Å and 4 Pt at 2.95 Å [cuboctahedron].", "PET-OMATPES | r²SCAN | P4/mmm | 15.03 | −0.740 | −149 | −18", "PET-OMat | PBE | P4/mmm | 14.99 | −0.340 | −49 | −21", "MACE-MPA-0 | PBE | P4/mmm | 15.01 | −0.360 | −68 | −9", "Each potential's energies are on its own scale. It relaxed the elements too, and the listed phases that were likeliest to compete: 3 compounds of other formulas and 2 other structures of this formula. In PET-OMATPES the energy above these competing phases is −149 meV per atom, which is the height above the mixture.", "PET-MAD is left out, since it learned from calculations without spin. Given the above, the following numbers count as no result, and can be far off. PET-MAD gave a volume of 12.80 Å³ per atom, a formation energy of −0.006 eV per atom, a height of 3 meV per atom above the lowest mixture and a height of 32 meV per atom above the formula's lowest other listed structure.", "In PET-OMATPES, the lowest mixture is 67% Mn₃Pt₅ (structure by analogy, space group Cmmm) and 33% Mn₃Pt (structure by analogy, space group I4/mmm), by atoms. In PET-OMat, it is 67% Mn₃Pt₅ (structure by analogy, space group Cmmm) and 33% Mn₃Pt (from the Materials Project, space group Pm-3m), by atoms. In MACE-MPA-0, it is 80% Mn₃Pt₅ (structure by analogy, space group Cmmm) and 20% elemental Mn (space group I-43m), by atoms. In PET-MAD, it is 67% Mn₃Pt (from the Materials Project, space group Pm-3m) and 33% elemental Pt (space group Fm-3m), by atoms. In PET-OMATPES and PET-OMat, the formula's lowest other listed structure is MnPt (structure by analogy, space group P4/mmm, relaxed from Pmma). In MACE-MPA-0 and PET-MAD, it is MnPt (structure by analogy, space group Pmma).", "Relaxing the crystal took 5 steps in PET-OMATPES (from PET-OMat's result), 6 steps in PET-OMat and 7 steps in MACE-MPA-0."]}, "run_times": {"this_calculation": ["The learned potentials MACE-MPA-0, PET-MAD, PET-OMat and PET-OMATPES, relaxation in each, 10 runs: from 20 s (2 atoms) to 36 s (4 atoms) on 4 vCPUs, summing to 4.4 min."]}}